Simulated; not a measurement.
{"formula": "Sr2ZnAsN", "space_group": "P2_1/m", "property": "dielectric response", "method": {"name": "r²SCAN perturbation theory, at 0 K", "program": "dft", "known_error": "In our tests against measurements, in r²SCAN, electronic permittivities of main-group and closed-shell compounds were typically 4% too high (65 crystals), and static ones under 20 were 4% off (85, mostly measured at room temperature)."}, "notes": ["In our tests on crystals that have gaps under 1.5 eV and no Pb or Bi, the electronic permittivity was up to 40% off.", "The indices and the reflectance, at normal incidence, hold well below the gap and above the vibrations, and the polarisability is by Clausius and Mossotti's relation. A single permittivity is a mean over directions, and the single index and the reflectance follow from the mean electronic permittivity. The principal indices are listed lowest first, and the birefringence is their spread.", "Tensors have x along a and y in the plane of a and b, and a Born tensor is that of the atom at its site's listed position, with a row for each direction of the field. An element's sites are numbered in the structure's order.", "The listed frequencies are harmonic, at Γ and transverse, with each degenerate set given once. Stability away from Γ wasn't calculated."], "caution": "Some of these results are doubtful; see the notes after them.", "values": {"static_permittivity": 16.7, "electronic_permittivity": 7.56, "ionic_permittivity": 9.17, "refractive_index": 2.75, "principal_refractive_indices": [2.511, 2.706, 3.01], "birefringence": 0.499, "reflectance_below_the_gap": 0.218, "electronic_polarisability_Å3_per_formula_unit": 18.5, "static_permittivity_tensor": [[14.8, 0, 0.3], [0, 20.4, 0], [0.3, 0, 15.0]], "electronic_permittivity_tensor": [[7.17, 0, 0.36], [0, 9.06, 0], [0.36, 0, 6.45]], "born_charges_e": [{"site": "Sr1", "mean": 2.39, "tensor": [[2.4, 0, -0.03], [0, 2.34, 0], [-0.09, 0, 2.45]]}, {"site": "Sr2", "mean": 2.47, "tensor": [[2.57, 0, 0.2], [0, 2.24, 0], [0.17, 0, 2.6]]}, {"site": "Zn", "mean": 1.36, "tensor": [[1.46, 0, 0.51], [0, 2.41, 0], [0.5, 0, 0.23]]}, {"site": "As", "mean": -2.82, "tensor": [[-2.5, 0, -0.08], [0, -3.68, 0], [-0.05, 0, -2.27]]}, {"site": "N", "mean": -3.41, "tensor": [[-3.93, 0, -0.6], [0, -3.3, 0], [-0.53, 0, -3.0]]}], "infrared_active_frequencies_cm-1": [97, 101, 115, 115, 134, 141, 176, 204, 236, 266, 307, 579], "permittivity_that_each_adds": [0.04, 0.45, 1.56, 1.01, 1.61, 0.28, 0.04, 1.33, 0.0, 1.42, 0.88, 0.55], "other_optical_frequencies_cm-1": [68, 78, 89, 100, 107, 118, 125, 138, 145, 178, 208, 226, 273, 312, 600], "highest_polar_longitudinal_frequency_cm-1": 644}, "structure": {"cell": {"a": 6.885, "b": 4.024, "c": 8.589, "beta": 108.11}, "sites": [["Sr", "2e", 0.1851, 0.25, 0.3767], ["Sr", "2e", 0.2015, 0.25, 0.9665], ["Zn", "2e", 0.5355, 0.25, 0.751], ["As", "2e", 0.6789, 0.25, 0.3008], ["N", "2e", 0.8265, 0.25, 0.8278]], "relaxed_in": "r²SCAN", "starting_structure": "a calculated one from the Alexandria database"}, "ground_state": {"method": "r²SCAN", "program": "dft", "energy_above_hull_meV_per_atom": 0, "magnetic_order": "none"}, "notes_on_the_results": {"notes": ["The k-mesh may be coarse for the vibrations. It wasn't refined further, since a small error in their forces would change the static permittivity by under 4%.", "The least direct gap is only 1.26 eV in r²SCAN, whose gaps are usually too narrow, so the electronic permittivity and the figures that grow with it may be too large. In our tests r²SCAN's ε∞ was 7% above measurement in GaAs, but 29% in Cu₂O, whose band edge has d states.", "Of the 9.17 that the ions add to the mean permittivity, 1.61 comes from the vibration at 134 cm⁻¹ (kinetic energy 48% As, 38% Sr and 14% Zn), 1.56 from that at 115 cm⁻¹ (57% As and 42% Sr) and 1.42 from that at 266 cm⁻¹ (94% N). The lowest vibration that adds 0.1 or more is at 101 cm⁻¹ (77% Sr and 16% As), and adds 0.45. The polar vibrations' mean frequency, weighted by what each adds and taken over inverse squares, is 150 cm⁻¹.", "The lowest optical vibration's kinetic energy is 53% Sr, 34% Zn and 11% As, and the highest one's 91% N.", "The structure's symmetry forbids piezoelectricity.", "The remaining notes are on the crystal's structure and ground state.", "At its size, the gap in r²SCAN is typically 20 to 40% too narrow, by our tests, and can be under half the real one."]}, "run_times": {"this_property": ["r²SCAN DFPT Γ-point phonons, permittivity and Born charges with their ground state (10 atoms, 96 k-points, 624-point k-mesh for the density and further k-points of its own for the field's response): 10 s on one H100 GPU."]}}